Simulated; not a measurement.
{"material": "amorphous SiO₂/largely crystalline HfO₂ with an oxide layer of 75% Ac and 25% Pm", "family": "dipole layers between amorphous silica and largely crystalline hafnia", "design": {"dopant": "Ac", "codopant": "Pm", "share": 25}, "added_cations_1e14_per_cm2": {"Ac": 5.44, "Pm": 1.81}, "method": "Learned potentials made this structure. NEP89 quenched the two films, and PET-MAD relaxed them, and then, with every mass set to 25 u, melted the middle of the stack at 5000 K, held it at 3200 K for 4.5 ps, cooled it to 1400 K in 9 ps and then to 100 K, and relaxed it. r²SCAN in our DFT code at 500 eV (PAW, Γ point, dipole correction) then relaxed it for up to 12 steps, towards 0.12 eV/Å. Atoms tagged 0 stayed where the potentials put them, and those tagged 2 moved as one body. The undoped stacks' and crystalline oxides' values were calculated beforehand in our DFT code, with the same PAW files. A threshold shift is the vacuum step of a blank, which is the same stack with a layer of HfO₂, less this stack's. The learned potential is poor for open 4f shells, so it melted La in place of Pm, and only the DFT relaxation tells the two apart. There Pm is trivalent, with its 4f electrons held in the core, so their levels are left out of the gap.", "check_against_measurements": "This method missed its check: for six elements, differences between mean shifts were 0.32 V off, where 0.25 was allowed and predicting no change gives 0.44. That supports a large change's direction, and not its size. The other quantities are unchecked. No measured shift was compared for Ac. No measured shift was compared for Pm.", "limits": "There is no silicon channel, gate metal or fixed charge, and the layer was put at the interface by hand. The potentials have no explicit long-range electrostatics. PET-MAD's energies favour large dipoles more than r²SCAN's do, so it probably exaggerates differences between layers. The slab's free faces can set its gap. The melt's height is fixed by an assumed volume for each oxide, which the added thickness mostly repeats.", "note": "This is one small glass. Its step scatters from glass to glass by 0.6 to 1.2 V, depending on the layer, so only the mean of many is a prediction. A state's shares are as our DFT code divides it among the atoms, and another division would give other shares.", "caution": "Some of these results are doubtful; see the notes after them.", "zero_of_the_shifts": "The blank only adds HfO₂ to HfO₂, which should shift nothing, yet its vacuum step lies 0.26 ± 0.05 V from that of the stack with no layer, for an unknown cause. So the zero of these shifts is unsure by about that much, and those from the blank were mostly more negative than the measured ones.", "threshold_shift_of_all_cells_V": {"mean": -0.536, "standard_error": 0.059, "cells": 127, "mean_from_the_stack_with_no_layer": -0.267}, "r2SCAN": {"vacuum_step_hafnia_less_silica_eV": -0.624, "slab_gap_eV": 4.123, "highest_filled_state_shares": {"O": 0.94, "Si": 0.01, "Hf": 0.01, "Ac": 0.03, "Pm": 0.01}, "lowest_empty_state_shares": {"O": 0.39, "Si": 0.0, "Hf": 0.61, "Ac": 0.0, "Pm": 0.0}, "threshold_shift_V": -1.23, "largest_force_left_eV_per_angstrom": 0.114, "dopants": {"Ac": {"effective_coordination_number": 5.76, "oxygen_bond_angstrom": 2.55, "share_of_its_oxygens_on_Si": 0.4, "share_of_its_oxygens_on_Hf": 0.56}, "Pm": {"effective_coordination_number": 5.87, "oxygen_bond_angstrom": 2.39, "share_of_its_oxygens_on_Si": 0.6, "share_of_its_oxygens_on_Hf": 0.1}}, "Si_O_Si_bridges": 43, "oxygens_on_one_Si": 10, "O_O_bonds": 0}, "structure_from_the_learned_potentials": {"cell_angstrom": [10.5, 10.5, 30.0], "elements": "O O O O O O O O O O Si O O Si O Si O Si Si Si O O Si O Si Si O O O O O O O O O Si Si Si Si O O O O Si Si Si Si O O O O O O Si O Si Si Si O Si Si O O O Si O O O O O O O Hf O O Hf O O O Hf Hf O Hf O Hf Hf Hf Hf O Hf O O Hf O O O Hf Hf Hf O O O O O O O O O O O O Hf Hf O Hf Hf O O O Hf O O Hf O O O O O Hf O O O O O O Hf O O Hf O O O O Hf O Ac Ac O O O O Ac O O Pm O O Ac Ac Pm Ac O O O", "tags": "00000010100110011001011100111000000101111111001101010010101110101011111111121122221111221121212211222221111222121122121111112121212212212211222211111111111111111111", "positions_angstrom": [[5.554, 1.892, 6.338], [6.562, 4.452, 5.83], [10.26, 9.547, 7.775], [0.335, 1.472, 8.894], [4.855, 10.169, 7.702], [3.696, 0.195, 5.362], [8.335, 7.008, 20.904], [0.95, 10.071, 5.448], [1.905, 1.094, 12.064], [6.982, 8.707, 7.803], [5.445, 3.518, 6.632], [5.226, 6.926, 13.309], [2.98, 3.368, 11.447], [2.313, 3.588, 6.266], [0.058, 5.784, 8.041], [3.512, 7.16, 9.768], [2.969, 8.082, 14.022], [0.138, 5.9, 6.426], [1.889, 1.726, 8.498], [4.117, 7.983, 12.808], [4.656, 7.613, 8.607], [1.899, 7.283, 9.35], [1.569, 8.934, 14.233], [7.786, 3.837, 10.117], [2.177, 0.62, 5.822], [10.296, 10.442, 9.104], [8.3, 5.749, 12.032], [4.546, 1.251, 11.642], [9.363, 3.38, 12.443], [8.821, 9.131, 5.745], [3.919, 3.954, 6.174], [5.776, 3.847, 8.222], [0.394, 7.495, 6.076], [2.238, 0.575, 7.43], [6.264, 9.827, 5.562], [5.475, 0.377, 12.636], [7.304, 8.705, 6.19], [3.11, 1.762, 11.201], [0.55, 6.298, 9.482], [9.032, 7.955, 16.832], [8.716, 10.411, 9.755], [6.812, 6.127, 10.032], [3.733, 7.94, 11.195], [2.562, 4.942, 11.081], [7.601, 5.665, 6.272], [6.919, 4.729, 9.026], [7.512, 9.788, 10.674], [4.881, 9.432, 12.975], [7.612, 5.646, 7.894], [3.677, 5.546, 10.026], [9.173, 5.46, 5.825], [7.875, 8.31, 11.256], [2.057, 3.175, 7.813], [10.387, 9.056, 6.232], [0.649, 9.945, 10.385], [5.102, 0.3, 6.218], [8.148, 6.776, 10.78], [5.566, 8.991, 8.568], [1.088, 5.041, 10.4], [0.666, 10.436, 11.943], [8.092, 4.127, 11.771], [7.103, 7.134, 5.735], [1.136, 9.096, 12.68], [1.957, 2.213, 5.399], [10.467, 7.274, 16.34], [1.336, 4.87, 5.916], [6.045, 9.612, 9.973], [7.615, 5.617, 16.242], [2.745, 5.632, 12.486], [9.654, 6.876, 10.1], [2.947, 1.483, 9.657], [7.012, 0.23, 11.965], [4.761, 2.946, 19.278], [8.446, 1.12, 20.865], [0.093, 3.834, 19.623], [1.368, 7.186, 23.106], [6.418, 4.214, 18.753], [0.022, 1.103, 18.628], [8.367, 5.82, 24.582], [10.118, 4.521, 24.211], [4.87, 1.937, 23.109], [4.87, 5.817, 24.578], [9.834, 5.345, 20.591], [3.123, 9.313, 18.92], [4.988, 8.252, 19.048], [8.409, 7.813, 18.968], [6.616, 9.77, 24.208], [6.62, 4.524, 24.209], [8.186, 4.357, 20.806], [6.582, 0.447, 20.428], [6.616, 8.297, 22.816], [9.573, 6.133, 18.764], [1.367, 1.935, 23.11], [3.341, 6.816, 18.87], [1.366, 8.626, 24.631], [8.366, 0.568, 24.585], [6.126, 4.369, 16.78], [10.277, 0.274, 20.486], [10.116, 9.771, 24.209], [3.119, 3.046, 22.825], [10.118, 3.047, 22.823], [8.365, 8.626, 24.628], [4.871, 3.377, 24.635], [1.379, 6.632, 20.772], [4.852, 1.671, 20.99], [4.903, 6.947, 20.927], [4.91, 5.583, 15.722], [4.864, 0.568, 24.581], [10.118, 8.297, 22.819], [3.118, 8.298, 22.819], [10.035, 9.009, 19.358], [8.367, 7.185, 23.104], [3.31, 5.653, 20.536], [0.136, 5.696, 16.086], [4.867, 7.185, 23.104], [3.119, 4.521, 24.211], [4.956, 9.635, 20.576], [1.368, 5.816, 24.579], [7.145, 9.385, 19.265], [6.608, 5.498, 20.47], [2.693, 3.759, 14.644], [1.362, 1.619, 20.921], [1.552, 8.134, 19.31], [7.711, 10.394, 15.625], [8.368, 3.378, 24.635], [4.91, 4.382, 20.776], [10.115, 5.768, 22.623], [6.148, 1.472, 18.757], [8.368, 1.934, 23.111], [2.872, 4.119, 19.28], [1.367, 3.375, 24.638], [3.11, 0.519, 22.624], [1.157, 3.263, 17.142], [3.118, 5.77, 22.625], [10.113, 0.519, 22.626], [3.199, 0.195, 20.518], [4.867, 8.625, 24.632], [6.615, 0.519, 22.625], [1.466, 2.574, 18.968], [5.377, 8.748, 17.1], [1.365, 0.566, 24.583], [6.619, 5.769, 22.621], [6.62, 3.048, 22.822], [3.116, 9.772, 24.209], [7.029, 2.824, 15.99], [2.625, 5.063, 16.659], [4.657, 4.526, 13.455], [9.977, 0.658, 12.711], [1.554, 10.333, 15.033], [4.456, 3.232, 17.221], [0.349, 8.072, 14.953], [9.996, 0.005, 16.436], [1.12, 7.76, 17.378], [5.623, 1.206, 13.998], [0.872, 2.762, 13.79], [3.227, 1.493, 18.959], [9.81, 2.19, 15.368], [5.605, 0.743, 16.491], [6.621, 7.587, 15.416], [8.016, 1.772, 13.848], [9.339, 4.025, 17.253], [1.481, 9.556, 20.815], [6.802, 3.6, 12.604], [6.559, 6.839, 18.849]]}, "structure_after_r2SCAN": {"cell_angstrom": [10.5, 10.5, 30.0], "elements": "O O O O O O O O O O Si O O Si O Si O Si Si Si O O Si O Si Si O O O O O O O O O Si Si Si Si O O O O Si Si Si Si O O O O O O Si O Si Si Si O Si Si O O O Si O O O O O O O Hf O O Hf O O O Hf Hf O Hf O Hf Hf Hf Hf O Hf O O Hf O O O Hf Hf Hf O O O O O O O O O O O O Hf Hf O Hf Hf O O O Hf O O Hf O O O O O Hf O O O O O O Hf O O Hf O O O O Hf O Ac Ac O O O O Ac O O Pm O O Ac Ac Pm Ac O O O", "tags": "00000010100110011001011100111000000101111111001101010010101110101011111111121122221111221121212211222221111222121122121111112121212212212211222211111111111111111111", "positions_angstrom": [[5.554, 1.892, 6.338], [6.562, 4.452, 5.83], [10.26, 9.547, 7.775], [0.335, 1.472, 8.894], [4.855, 10.169, 7.702], [3.696, 0.195, 5.362], [8.895, 6.413, 20.637], [0.95, 10.071, 5.448], [2.065, 0.952, 12.022], [6.982, 8.707, 7.803], [5.445, 3.518, 6.632], [5.537, 6.877, 13.074], [2.89, 3.304, 11.311], [2.313, 3.588, 6.266], [0.058, 5.784, 8.041], [3.518, 7.111, 9.728], [3.283, 7.913, 13.888], [0.138, 5.9, 6.426], [1.889, 1.726, 8.498], [4.39, 7.922, 12.671], [4.656, 7.613, 8.607], [1.902, 7.285, 9.336], [1.851, 8.659, 14.038], [7.869, 3.822, 10.036], [2.177, 0.62, 5.822], [10.296, 10.442, 9.104], [8.428, 5.633, 11.968], [4.677, 1.374, 11.591], [9.621, 3.243, 12.274], [8.821, 9.131, 5.745], [3.919, 3.954, 6.174], [5.776, 3.847, 8.222], [0.394, 7.495, 6.076], [2.238, 0.575, 7.43], [6.264, 9.827, 5.562], [5.603, 0.404, 12.535], [7.304, 8.705, 6.19], [3.186, 1.721, 11.136], [0.552, 6.314, 9.477], [9.518, 7.477, 16.618], [8.741, 10.372, 9.724], [6.803, 6.082, 10.056], [3.851, 7.871, 11.117], [2.537, 4.904, 11.019], [7.601, 5.665, 6.272], [6.919, 4.729, 9.026], [7.558, 9.731, 10.641], [4.979, 9.456, 12.769], [7.612, 5.646, 7.894], [3.64, 5.483, 9.918], [9.173, 5.46, 5.825], [7.885, 8.252, 11.245], [2.057, 3.175, 7.813], [10.387, 9.056, 6.232], [0.718, 9.898, 10.304], [5.102, 0.3, 6.218], [8.175, 6.714, 10.776], [5.566, 8.991, 8.568], [1.052, 5.046, 10.378], [0.844, 10.268, 11.885], [8.31, 3.988, 11.69], [7.103, 7.134, 5.735], [1.371, 8.888, 12.5], [1.957, 2.213, 5.399], [10.927, 6.785, 16.062], [1.336, 4.87, 5.916], [6.077, 9.595, 9.961], [8.061, 5.142, 16.024], [2.818, 5.583, 12.4], [9.648, 6.903, 10.056], [2.999, 1.412, 9.596], [7.134, 0.242, 11.873], [5.3, 2.403, 19.008], [9.017, 0.572, 20.618], [0.679, 3.246, 19.4], [1.946, 6.546, 22.818], [6.897, 3.72, 18.441], [0.55, 0.529, 18.366], [8.945, 5.18, 24.294], [10.696, 3.881, 23.922], [5.448, 1.297, 22.821], [5.448, 5.178, 24.29], [10.41, 4.767, 20.298], [3.634, 8.727, 18.639], [5.506, 7.683, 18.749], [8.957, 7.256, 18.698], [7.194, 9.13, 23.92], [7.198, 3.884, 23.921], [8.741, 3.786, 20.427], [7.155, -0.104, 20.12], [7.194, 7.657, 22.528], [10.206, 5.618, 18.5], [1.945, 1.295, 22.822], [3.894, 6.229, 18.586], [1.944, 7.986, 24.343], [8.944, -0.072, 24.297], [6.551, 3.908, 16.466], [10.84, -0.306, 20.198], [10.694, 9.132, 23.921], [3.696, 2.407, 22.536], [10.696, 2.407, 22.534], [8.942, 7.987, 24.34], [5.449, 2.737, 24.347], [1.949, 6.053, 20.514], [5.399, 1.091, 20.707], [5.458, 6.362, 20.658], [5.333, 5.135, 15.413], [5.442, -0.072, 24.292], [10.696, 7.657, 22.531], [3.696, 7.658, 22.53], [10.592, 8.424, 19.13], [8.945, 6.545, 22.815], [3.866, 5.068, 20.254], [0.538, 5.218, 15.723], [5.445, 6.546, 22.816], [3.697, 3.881, 23.923], [5.525, 9.079, 20.238], [1.946, 5.176, 24.291], [7.784, 8.873, 18.999], [7.158, 4.93, 20.166], [2.989, 3.44, 14.327], [1.949, 1.013, 20.635], [2.068, 7.552, 19.028], [7.987, 9.95, 15.208], [8.946, 2.738, 24.347], [5.473, 3.805, 20.519], [10.693, 5.128, 22.335], [6.702, 0.945, 18.48], [8.946, 1.295, 22.822], [3.402, 3.525, 19.055], [1.945, 2.735, 24.35], [3.688, -0.121, 22.336], [1.629, 2.729, 16.876], [3.696, 5.13, 22.336], [10.691, -0.121, 22.337], [3.744, -0.382, 20.209], [5.445, 7.986, 24.344], [7.193, -0.12, 22.336], [2.003, 1.99, 18.644], [5.879, 8.268, 16.869], [1.942, -0.073, 24.295], [7.197, 5.129, 22.333], [7.198, 2.408, 22.533], [3.694, 9.133, 23.921], [7.481, 2.347, 15.79], [3.044, 4.613, 16.44], [4.856, 4.378, 13.136], [10.157, 0.451, 12.678], [1.82, 10.034, 14.858], [4.926, 2.722, 16.969], [0.687, 7.712, 14.721], [10.256, -0.397, 16.128], [1.65, 7.149, 17.079], [5.841, 1.17, 13.903], [1.053, 2.597, 13.622], [3.788, 0.907, 18.637], [10.102, 1.889, 15.134], [5.885, 0.297, 16.24], [7.163, 7.187, 15.145], [8.26, 1.546, 13.707], [9.758, 3.524, 17.031], [2.043, 8.964, 20.544], [7.086, 3.384, 12.555], [7.109, 6.318, 18.585]]}, "notes_on_the_results": {"known_limit": "Where our DFT code holds a lanthanide's 4f shell in the core, it uses pslibrary's PAW files with an added f projector. That projector was set by agreement with VASP, so a repeat in VASP isn't wholly independent. "}, "run_times": ["melt and quench of 2 cells with the learned potential PET-MAD, 64 runs (164 atoms): 2,032 to 6,404 s each on 4 vCPUs (AMD EPYC, Intel Xeon).", "r²SCAN relaxation in our DFT code, 127 runs (164 atoms): 385 to 2,608 s each on 16 vCPUs (AMD EPYC, Intel Xeon).", "HSE06 single point in our DFT code, 4 runs (164 atoms): 927 to 1,540 s each on 16 vCPUs (AMD EPYC)."]}